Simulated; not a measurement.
{"formula": "BiSb3Te6", "space_group": "P2_1/m", "property": "Mössbauer parameters", "of": {"nucleus": "121Sb"}, "method": {"name": "r²SCAN+rVV10", "program": "dft", "known_error": "In our tests its isomer shifts missed 16 measured ones by 0.5 mm/s on average, and its quadrupole couplings missed 83 measured ones of various elements, three of them Sb's, by 10% in the median."}, "notes": ["The parameters are for atoms at rest. Velocities are for the γ ray of 37.13 keV. The coupling is eQVzz, for the ground level's tabulated quadrupole moment Q of −543 mb (Stone, IAEA, INDC(NDS)-0833, 2021). A site's number counts its element's sites in the structure's order.", "The isomer shift is against InSb, from the density at the nucleus by a straight line that is fitted to the measured shifts of 16 sites. In our tests that line put InSb itself at +0.47 mm/s, and not at zero. How well it ranks similar crystals hasn't been tested.", "Spin–orbit coupling is left out, which can move the gradients at and beside Bi, Sb and Te. In our tests it moved some heavy elements' by next to nothing, and Bi's in Bi₂Se₃ by over half.", "The remaining notes are on the crystal's structure and ground state.", "Without spin–orbit coupling, the gap in r²SCAN+rVV10 of a compound of Pb, Bi or Po can be far wider than the real one, as it is in PbTe and Bi₂Te₃.", "With spin–orbit coupling a gap in r²SCAN+rVV10 is usually too narrow, so it needn't be nearer the real one than the gap without."], "structure": {"cell": {"a": 12.607, "b": 4.279, "c": 13.454, "beta": 106.85}, "sites": [["Bi", "2e", 0.1698, 0.25, 0.4765], ["Sb", "2e", 0.3565, 0.25, 0.9419], ["Sb", "2e", 0.5819, 0.25, 0.6393], ["Sb", "2e", 0.9349, 0.25, 0.1613], ["Te", "2e", 0.1313, 0.25, 0.9904], ["Te", "2e", 0.2493, 0.25, 0.2864], ["Te", "2e", 0.5726, 0.25, 0.8914], ["Te", "2e", 0.6163, 0.25, 0.4386], ["Te", "2e", 0.7408, 0.25, 0.226], ["Te", "2e", 0.9927, 0.25, 0.6297]], "relaxed_in": "r²SCAN+rVV10", "starting_structure": "a calculated one from the Alexandria database"}, "values": {"sites": {"Sb1": {"isomer_shift_mm_per_s": -6.57, "quadrupole_coupling_mm_per_s": -1.44, "Vzz_1e21_V_per_m2": 3.28, "asymmetry": 0.27, "Vzz_axis": "along c"}, "Sb2": {"isomer_shift_mm_per_s": -5.9, "quadrupole_coupling_mm_per_s": 3.8, "Vzz_1e21_V_per_m2": -8.67, "asymmetry": 0.2, "Vzz_axis": "at 19° to its shortest bond (to Te)"}, "Sb3": {"isomer_shift_mm_per_s": -4.9, "quadrupole_coupling_mm_per_s": 7.13, "Vzz_1e21_V_per_m2": -16.3, "asymmetry": 0.1, "Vzz_axis": "at 40° to its shortest bond (to Te)"}}, "mean_isomer_shift_mm_per_s": -5.79}, "ground_state": {"method": "r²SCAN+rVV10", "program": "dft", "energy_above_hull_meV_per_atom": 38, "magnetic_order": "none"}, "notes_on_the_results": {"notes": ["By Löwdin's projections, Sb1's valence shell holds 1.94 s and 2.70 p electrons, of which the p orbital along the axis of Vzz holds 0.88 electrons, and the two across it 0.91 each on average; Sb2's valence shell holds 1.92 s and 2.74 p electrons, of which the p orbital along the axis of Vzz holds 0.95 electrons, and the two across it 0.90 each on average; Sb3's valence shell holds 1.89 s and 2.81 p electrons, of which the p orbital along the axis of Vzz holds 1.05 electrons, and the two across it 0.88 each on average. These counts move charge from anions to cations, so they compare only between sites with like neighbours, and to about 0.03 electron. In our tests an imbalance of under 0.2 electron followed the gradient poorly. In a few test crystals an s electron was worth about −19 mm/s of shift, and a p electron +1.", "The remaining notes are on the crystal's structure and ground state.", "The crystal lies 38 meV per atom above another structure of this formula, one from the Materials Project in space group Cm."]}, "run_times": {"this_property": ["r²SCAN+rVV10 single point with electric field gradients (20 atoms, 56 k-points): 20 s on 16 vCPUs (AMD EPYC).", "r²SCAN+rVV10 single point (20 atoms, 56 k-points): 27 s on 16 vCPUs (AMD EPYC).", "Together these used 13 vCPU-minutes."]}}